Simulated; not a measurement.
{"formula": "Sc2ZrRh4Zn", "space_group": "R-3m", "property": "orbital make-up of the electronic states", "method": {"name": "r²SCAN, with Löwdin's projections of the states", "program": "our DFT code", "known_error": "In our tests on 61 crystals, our DFT code and VASP agreed within 0.05 eV on a centre and 1 point on a share nine times in ten, but another choice of orbitals often changes a share by 10 to 60% of itself, and typically moves a centre by 0.1 eV, or by 0.3 for an early metal's d and 0.7 for a metal's p."}, "notes": ["Our DFT code projects the states on free atoms' orbitals, made orthogonal by Löwdin's method, and our own script averages over energy, so counts and shares are approximate.", "A shell's centre is the mean energy of the middle 80% of its filled states, over all its element's atoms, and its marks are the means around their 10% and 90% points. Its count includes its share of the bonds, so a formally empty shell has one too.", "In our tests against measurement (in arXiv:1505.05245 and arXiv:2007.11150), r²SCAN put the d states of Zn and Cd 1.6 to 3.2 eV too high.", "Energies are from the Fermi level, and states are counted down to −12 eV, or −17 for Sc 3d, Zr 4d and Zn 3d. A shell may have gaps between its marks, so its centre is a mean and needn't be a level. Weight in a distant band can pull a mark far out, and the centre too.", "Densities of states are of both spins, and are converged to about 5%, except beside narrow peaks and in dips. Those at the Fermi level are averaged over about 0.1 eV, so beside a steep edge they take in its tail.", "The rest of the states lies in shells that aren't named, such as most elements' outer s, or in no orbital, as between the atoms. Most metals' empty p shells aren't projected on, so their neighbours' counts and shares take in part of that weight.", "The d shell of Sc is wide enough to take in part of the neighbours' states, so its weight in the filled states and at the Fermi level can be too high."], "values": {"filled_shells": {"Sc 3d": {"electrons_per_atom": 1.8, "centre_eV": -2.84, "lower_mark_eV": -4.8, "upper_mark_eV": -0.7}, "Zr 4d": {"electrons_per_atom": 2.9, "centre_eV": -3.36, "lower_mark_eV": -4.6, "upper_mark_eV": -1.0}, "Rh 4d": {"electrons_per_atom": 8.4, "centre_eV": -3.01, "lower_mark_eV": -4.4, "upper_mark_eV": -1.7}, "Zn 3d": {"electrons_per_atom": 10.0, "centre_eV": -7.23, "lower_mark_eV": -7.3, "upper_mark_eV": -7.0}}, "states_at_the_fermi_level_per_eV_per_atom": 0.26, "mean_states_per_eV_per_atom_in_ranges_from_the_fermi_level": {"−1.5 to 0 eV": 0.38, "−0.3 to 0 eV": 0.24, "0 to 0.3 eV": 0.36, "0 to 1.5 eV": 0.72}, "shares_at_the_fermi_level_percent": {"Rh 4d": 33, "Sc 3d": 23, "Zr 4d": 16, "the rest": 27}, "states_at_the_fermi_level_per_eV_per_atom_of_its_element": {"Sc 3d": 0.24, "Zr 4d": 0.33, "Rh 4d": 0.17, "Zn 3d": 0.005}}, "structure": {"cell": {"a": 4.489, "c": 21.957}, "sites": [["Sc", "6c", 0, 0, 0.2424], ["Zr", "3a", 0, 0, 0], ["Rh", "6c", 0, 0, 0.1227], ["Rh", "6c", 0, 0, 0.3747], ["Zn", "3b", 0, 0, 0.5]], "relaxed_in": "r²SCAN", "starting_structure": "a calculated one from the Alexandria database"}, "ground_state": {"method": "r²SCAN", "program": "our DFT code", "energy_above_hull_meV_per_atom": 31, "magnetic_order": "none"}, "notes_on_the_results": {"notes": ["Within 1.5 eV of the Fermi level the density of states, per eV and atom and averaged over about 0.1 eV, is highest (0.97) at +1.30 eV. Within 1.5 eV of the Fermi level it is lowest (0.23) at −0.10 eV."]}, "run_times": {"this_property": ["Our DFT code, r²SCAN single point with density of states (8 atoms, 9×9×9 k-mesh, 17×17×17 k-mesh for the density of states): 31 s on 16 vCPUs (AMD EPYC)."]}}